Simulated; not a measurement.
{"material": "amorphous Be₁O₀.₆₁N₀.₂₆ on monolayer WSe₂", "family": "amorphous insulators on monolayer channels", "design": {"channel": "WSe2", "host": "Be", "guest": null, "share": 0.1, "nitrogen": 0.3}, "what": "one periodic stack of amorphous Be₁O₀.₆₁N₀.₂₆ and monolayer WSe₂, with two interfaces", "formula": "Be103W12H8N28O65Se24", "method": "A stack is periodic, with one perfect trigonal prismatic sheet of 12 formula units between the two faces of a film of the insulator. The film was melted and quenched alone by the learned potential PET-MAD, with every mass set to 25 u, and four hydrogens on each face, which extra anions balance (two H₂O in an oxide). Restraints kept it within 21 Å, the anions apart, and each hydrogen on an anion near its face. That potential, with D3's dispersion, laid the sheet on the film and set the stack's height. Then r²SCAN+rVV10 relaxed its atoms for up to about eight steps at Γ, and r²SCAN at one other k-point lined up the sheet and the film's middle by the potentials at their atoms. The insulator's edges are medians over 6 cells of the glass alone, which PET-MAD quenched and r²SCAN relaxed. They are from PBE0 with 1/ε∞ of exact exchange, in one snapshot of PET-MAD's zero-point and 300 K vibrations. The sheet is cut from the 2H crystal, as r²SCAN+rVV10 relaxes that. Its edges are the free sheet's in HSE06, each moved as spin–orbit coupling moves r²SCAN's. The code is our DFT code, but for the crystal, the spin–orbit shifts and the glass's ε∞, which are VASP's.", "check_against_measurements": {"summary": "This method failed its check, against 20 barriers for holes by photoemission on MoS₂ and WS₂ of one or more layers. A change of insulator was 1.31 eV off (root mean square), where 0.5 was allowed and predicting no change gives 1.28. The values were 1.0 eV off, and the worst, one each of TiO₂ and ZnO, 2.5 eV. Three changes of channel on silica were 0.95 eV off, against 0.57. Six conduction edges by internal photoemission were from 0.4 eV too low to 1.4 eV too high. These figures are from before hydrogen was tethered to the anions in the melt. The channel's gap, which the barrier for electrons subtracts, is unchecked, as are the density, the permittivity and the bonds.", "properties": {}}, "caveats": ["The barriers rest on the dipoles of the film's faces, which the potential and the assumed amount of hydrogen set, and the standard errors leave that out. The potential feels no long-range field, and nothing keeps a film unpolarised. So a stack's barriers are for the film's middle, between faces whose own can differ by 2 eV. An insulator that is grown on a sheet may meet it quite differently, and its screening of the sheet's gap isn't included.", "A stack has a gap if r²SCAN gives it over 0.3 eV at its one k-point. The others are averaged in, and the mean is unsound if they are the majority.", "By our own rule, a cell is partly crystallised if its cations' strongest Bragg peak is over half a perfect crystal's. Glassy ones have 0.15 to 0.4 of it, and some lie between.", "The hybrid's gaps of these glasses can miss those of real films by about 2 eV either way. Silica's is 9.9 eV against a measured 8.9 (Afanas'ev and Stesmans, 2000).", "The quick quench leaves defects in some films, such as molecules of water, or silicon with under four anions."], "this_stack": {"electron_barrier_ev": 3.513, "hole_barrier_ev": 1.309, "r2scan_gap_at_one_k_point_ev": 1.513}, "mean_of_all_stacks": {"electron_barrier_ev": 3.007, "hole_barrier_ev": 1.815, "percent_with_a_gap": 100.0}, "partly_crystallised": false, "strongest_bragg_peak_of_the_cations": 0.156, "closest_pair_across_without_hydrogen": {"atoms": "Se–Be", "angstrom": 2.42}, "hydrogens_on_no_anion": 0, "oxygens_with_two_or_more_hydrogens": 0, "quench_ps": 15.0, "structure_from_learned_potential": {"lattice_angstrom": [[11.424, 0.0, 0.0], [-5.712, 9.894, 0.0], [0.0, 0.0, 23.83]], "sites_fractional": [["W", 0.158, 0.6859, 0.072], ["Se", 0.8256, 0.3507, 0.004], ["Se", 0.8243, 0.3504, 0.1417], ["W", 0.3251, 0.0173, 0.0724], ["Se", 0.9917, 0.6854, 0.0022], ["Se", 0.9919, 0.6837, 0.1425], ["W", 0.158, 0.1834, 0.0733], ["Se", 0.8237, 0.851, 0.0044], ["Se", 0.8241, 0.8498, 0.1427], ["W", 0.3246, 0.5157, 0.0722], ["Se", 0.9915, 0.1811, 0.0035], ["Se", 0.9918, 0.184, 0.1435], ["W", 0.4913, 0.8521, 0.0721], ["Se", 0.1585, 0.5174, 0.0035], ["Se", 0.1568, 0.5179, 0.1409], ["W", 0.4919, 0.3494, 0.0726], ["Se", 0.1576, 0.0171, 0.003], ["Se", 0.1585, 0.0173, 0.1423], ["W", 0.6573, 0.6829, 0.0726], ["Se", 0.3249, 0.3487, 0.0034], ["Se", 0.3256, 0.3499, 0.1426], ["W", 0.8242, 0.0176, 0.0737], ["Se", 0.4911, 0.6835, 0.0026], ["Se", 0.4892, 0.6844, 0.1407], ["W", 0.656, 0.1817, 0.0723], ["Se", 0.325, 0.8512, 0.0018], ["Se", 0.3245, 0.8509, 0.1421], ["W", 0.8255, 0.5192, 0.0722], ["Se", 0.4907, 0.1832, 0.0023], ["Se", 0.4916, 0.1833, 0.1427], ["W", 0.9917, 0.8503, 0.073], ["Se", 0.6578, 0.517, 0.0024], ["Se", 0.6584, 0.5166, 0.142], ["W", 0.9919, 0.3484, 0.0726], ["Se", 0.6589, 0.0168, 0.0025], ["Se", 0.6569, 0.0174, 0.1431], ["Be", 0.2778, 0.2076, 0.3461], ["O", 0.8766, 0.4856, 0.8785], ["Be", 0.5618, 0.9165, 0.7366], ["O", 0.0207, 0.5633, 0.4224], ["Be", 0.0389, 0.8423, 0.3088], ["O", 0.0681, 0.1787, 0.8414], ["Be", 0.1742, 0.1395, 0.5772], ["Be", 0.4135, 0.5397, 0.7382], ["Be", 0.0179, 0.5806, 0.8361], ["Be", 0.0459, 0.362, 0.4801], ["N", 0.0481, 0.7287, 0.8141], ["Be", 0.5257, 0.8197, 0.3655], ["Be", 0.7, 0.365, 0.6478], ["O", 0.2187, 0.9022, 0.7416], ["O", 0.4164, 0.6664, 0.8494], ["Be", 0.8072, 0.1609, 0.5025], ["Be", 0.4375, 0.5015, 0.3793], ["Be", 0.4932, 0.2367, 0.6609], ["O", 0.5708, 0.8126, 0.4279], ["O", 0.2699, 0.1873, 0.5249], ["Be", 0.995, 0.2707, 0.7408], ["N", 0.7794, 0.5448, 0.392], ["O", 0.9138, 0.2628, 0.7936], ["Be", 0.0436, 0.0939, 0.6734], ["N", 0.8391, 0.992, 0.4032], ["O", 0.7128, 0.3847, 0.5731], ["O", 0.8606, 0.4599, 0.6665], ["O", 0.0093, 0.918, 0.3545], ["Be", 0.1557, 0.3419, 0.3892], ["Be", 0.2524, 0.1062, 0.8315], ["O", 0.9296, 0.9328, 0.7867], ["Be", 0.2134, 0.2748, 0.8652], ["N", 0.3287, 0.9376, 0.3536], ["N", 0.5729, 0.3978, 0.6492], ["Be", 0.8118, 0.7012, 0.5243], ["O", 0.1481, 0.5745, 0.856], ["Be", 0.3569, 0.9725, 0.7053], ["Be", 0.3283, 0.0871, 0.5342], ["O", 0.4063, 0.3893, 0.3311], ["O", 0.6713, 0.6064, 0.5669], ["Be", 0.0239, 0.862, 0.5905], ["N", 0.8611, 0.1537, 0.3099], ["N", 0.8733, 0.6072, 0.5028], ["Be", 0.584, 0.2701, 0.5374], ["Be", 0.0098, 0.6404, 0.5361], ["O", 0.6926, 0.7689, 0.8496], ["Be", 0.1955, 0.0227, 0.722], ["O", 0.0522, 0.967, 0.6886], ["O", 0.0183, 0.1556, 0.7265], ["O", 0.9061, 0.3173, 0.5046], ["Be", 0.2977, 0.0132, 0.3051], ["Be", 0.2685, 0.7795, 0.3586], ["N", 0.1159, 0.6508, 0.69], ["N", 0.338, 0.9134, 0.6361], ["Be", 0.1702, 0.5409, 0.7005], ["O", 0.6211, 0.4034, 0.2797], ["Be", 0.7573, 0.4524, 0.5125], ["O", 0.5612, 0.6539, 0.7632], ["Be", 0.495, 0.0155, 0.3608], ["Be", 0.9616, 0.9845, 0.5102], ["O", 0.7558, 0.5868, 0.8141], ["Be", 0.4928, 0.0522, 0.6165], ["Be", 0.3111, 0.5092, 0.4818], ["Be", 0.2218, 0.1084, 0.4685], ["Be", 0.8651, 0.5653, 0.3389], ["Be", 0.9021, 0.3916, 0.911], ["O", 0.3881, 0.3929, 0.7256], ["O", 0.6125, 0.0215, 0.5962], ["O", 0.5079, 0.5013, 0.8544], ["Be", 0.8681, 0.7133, 0.6668], ["Be", 0.7143, 0.1587, 0.6249], ["O", 0.6002, 0.8589, 0.6874], ["O", 0.2953, 0.0005, 0.4769], ["Be", 0.9773, 0.2424, 0.8459], ["N", 0.4508, 0.6304, 0.5036], ["Be", 0.0157, 0.4835, 0.3698], ["Be", 0.5924, 0.6759, 0.5362], ["O", 0.4899, 0.0059, 0.7408], ["Be", 0.7236, 0.8846, 0.4427], ["N", 0.2726, 0.4837, 0.2615], ["Be", 0.9113, 0.3578, 0.6569], ["Be", 0.6282, 0.6033, 0.8146], ["O", 0.0575, 0.0346, 0.4594], ["O", 0.9567, 0.6901, 0.3012], ["Be", 0.1602, 0.6492, 0.4565], ["Be", 0.0905, 0.7513, 0.7372], ["N", 0.04, 0.3884, 0.6942], ["Be", 0.6496, 0.6921, 0.6189], ["Be", 0.4701, 0.3125, 0.3009], ["N", 0.4516, 0.6546, 0.3414], ["Be", 0.3149, 0.8051, 0.5697], ["N", 0.6196, 0.1961, 0.6629], ["Be", 0.4223, 0.596, 0.2777], ["O", 0.1728, 0.4838, 0.5056], ["N", 0.627, 0.8018, 0.5793], ["Be", 0.0027, 0.177, 0.3183], ["O", 0.4685, 0.1367, 0.5648], ["N", 0.3393, 0.1304, 0.6836], ["Be", 0.8972, 0.5815, 0.4388], ["N", 0.3122, 0.6722, 0.6029], ["O", 0.9415, 0.8509, 0.8872], ["Be", 0.8566, 0.2886, 0.2986], ["Be", 0.6109, 0.8935, 0.6242], ["O", 0.9308, 0.7253, 0.7259], ["O", 0.5065, 0.5991, 0.6555], ["Be", 0.355, 0.0465, 0.4087], ["Be", 0.9172, 0.3694, 0.5639], ["O", 0.5726, 0.637, 0.2581], ["O", 0.6065, 0.3431, 0.8649], ["Be", 0.0588, 0.8448, 0.8545], ["Be", 0.3029, 0.5896, 0.3876], ["Be", 0.8955, 0.636, 0.7832], ["Be", 0.6951, 0.0933, 0.2943], ["O", 0.1613, 0.9243, 0.2683], ["Be", 0.5643, 0.0046, 0.5299], ["O", 0.963, 0.7175, 0.6176], ["N", 0.6057, 0.9719, 0.338], ["Be", 0.5623, 0.6714, 0.4529], ["Be", 0.7125, 0.6335, 0.3851], ["Be", 0.4904, 0.4569, 0.6751], ["O", 0.6602, 0.1202, 0.4906], ["Be", 0.6055, 0.705, 0.3179], ["O", 0.2587, 0.1226, 0.4015], ["Be", 0.1367, 0.4517, 0.8848], ["Be", 0.4745, 0.9423, 0.8121], ["O", 0.7029, 0.2277, 0.2764], ["Be", 0.8508, 0.8525, 0.8373], ["Be", 0.7674, 0.0391, 0.3584], ["Be", 0.958, 0.107, 0.4435], ["O", 0.3274, 0.8272, 0.8222], ["O", 0.7393, 0.7535, 0.3471], ["Be", 0.6422, 0.4715, 0.5935], ["Be", 0.9519, 0.8724, 0.7337], ["N", 0.0708, 0.1735, 0.6129], ["O", 0.9883, 0.3311, 0.8976], ["Be", 0.4782, 0.3565, 0.8634], ["Be", 0.0474, 0.0965, 0.7831], ["O", 0.6798, 0.2489, 0.779], ["Be", 0.6249, 0.7323, 0.7036], ["Be", 0.2725, 0.0123, 0.6331], ["Be", 0.1757, 0.5884, 0.5541], ["Be", 0.031, 0.6117, 0.291], ["O", 0.3584, 0.168, 0.2994], ["Be", 0.8642, 0.8889, 0.3663], ["Be", 0.2952, 0.6903, 0.8426], ["Be", 0.5513, 0.7556, 0.8153], ["Be", 0.7443, 0.4766, 0.8552], ["Be", 0.2143, 0.8585, 0.8096], ["Be", 0.7673, 0.8888, 0.5434], ["Be", 0.9969, 0.6018, 0.6353], ["Be", 0.3799, 0.6222, 0.651], ["Be", 0.0332, 0.2781, 0.6445], ["N", 0.4316, 0.8645, 0.5182], ["Be", 0.7358, 0.3682, 0.288], ["Be", 0.6449, 0.4531, 0.4306], ["O", 0.5713, 0.5531, 0.4169], ["Be", 0.4523, 0.7382, 0.5526], ["O", 0.0148, 0.5243, 0.5793], ["Be", 0.6026, 0.2228, 0.8349], ["O", 0.25, 0.4175, 0.8831], ["O", 0.1436, 0.47, 0.3582], ["Be", 0.6098, 0.2012, 0.451], ["O", 0.2102, 0.1287, 0.7707], ["Be", 0.9358, 0.1456, 0.5778], ["Be", 0.6031, 0.1565, 0.7288], ["Be", 0.3928, 0.5294, 0.8661], ["Be", 0.4304, 0.7712, 0.4631], ["Be", 0.8345, 0.338, 0.7845], ["N", 0.626, 0.3427, 0.476], ["N", 0.8772, 0.2424, 0.611], ["Be", 0.1977, 0.5438, 0.3007], ["N", 0.1701, 0.7256, 0.5201], ["Be", 0.3188, 0.237, 0.7266], ["N", 0.5237, 0.0694, 0.8603], ["O", 0.9199, 0.4938, 0.7751], ["O", 0.3169, 0.5833, 0.7117], ["O", 0.7521, 0.7429, 0.6698], ["N", 0.8657, 0.0542, 0.5201], ["O", 0.2029, 0.9658, 0.8523], ["O", 0.3067, 0.4593, 0.4183], ["Be", 0.0997, 0.0241, 0.3967], ["Be", 0.294, 0.8622, 0.49], ["N", 0.2981, 0.7159, 0.4176], ["O", 0.58, 0.8949, 0.7972], ["N", 0.1512, 0.2373, 0.3349], ["O", 0.1698, 0.994, 0.5867], ["O", 0.9108, 0.8609, 0.5502], ["Be", 0.2649, 0.3625, 0.3011], ["Be", 0.9784, 0.51, 0.7153], ["O", 0.1826, 0.6716, 0.302], ["O", 0.3287, 0.2397, 0.8643], ["O", 0.0457, 0.2645, 0.4358], ["Be", 0.2558, 0.7484, 0.6518], ["N", 0.9075, 0.4519, 0.3125], ["O", 0.5179, 0.13, 0.4022], ["O", 0.7205, 0.7662, 0.484], ["H", 0.2444, 0.4579, 0.2211], ["H", 0.6175, 0.6744, 0.2231], ["H", 0.1723, 0.8643, 0.2434], ["H", 0.6375, 0.4943, 0.2745], ["H", 0.5844, 0.0555, 0.8875], ["H", 0.6772, 0.7463, 0.8889], ["H", 0.4415, 0.0507, 0.8835], ["H", 0.979, 0.9293, 0.9112]]}, "structure_after_r2scan": {"lattice_angstrom": [[11.424, 0.0, 0.0], [-5.712, 9.894, 0.0], [0.0, 0.0, 23.83]], "sites_fractional": [["W", 0.1439, 0.6818, 0.0719], ["Se", 0.812, 0.3461, 0.0029], ["Se", 0.8109, 0.3468, 0.1416], ["W", 0.3111, 0.0141, 0.0724], ["Se", 0.9785, 0.6828, 0.0014], ["Se", 0.9779, 0.68, 0.1428], ["W", 0.1439, 0.1791, 0.0732], ["Se", 0.8096, 0.8473, 0.004], ["Se", 0.8105, 0.846, 0.1436], ["W", 0.311, 0.5125, 0.0724], ["Se", 0.9773, 0.1769, 0.0033], ["Se", 0.9786, 0.1808, 0.1441], ["W", 0.4771, 0.8473, 0.0719], ["Se", 0.1452, 0.514, 0.003], ["Se", 0.1426, 0.5143, 0.1414], ["W", 0.4793, 0.3457, 0.0723], ["Se", 0.1439, 0.0137, 0.0026], ["Se", 0.1447, 0.0137, 0.1431], ["W", 0.6431, 0.6792, 0.0728], ["Se", 0.3116, 0.3452, 0.0031], ["Se", 0.3131, 0.3457, 0.1423], ["W", 0.8107, 0.0139, 0.0741], ["Se", 0.4771, 0.6793, 0.0021], ["Se", 0.4749, 0.6807, 0.1416], ["W", 0.6426, 0.1782, 0.0723], ["Se", 0.3109, 0.8477, 0.0015], ["Se", 0.3107, 0.8473, 0.1423], ["W", 0.8129, 0.5156, 0.0716], ["Se", 0.4771, 0.1793, 0.0017], ["Se", 0.478, 0.1793, 0.1431], ["W", 0.9779, 0.8467, 0.073], ["Se", 0.6448, 0.5142, 0.0019], ["Se", 0.646, 0.5128, 0.142], ["W", 0.9783, 0.3449, 0.0724], ["Se", 0.6456, 0.0127, 0.0025], ["Se", 0.6424, 0.0133, 0.1433], ["Be", 0.2814, 0.2099, 0.346], ["O", 0.8756, 0.4866, 0.8793], ["Be", 0.5653, 0.9187, 0.7367], ["O", 0.0261, 0.5705, 0.4197], ["Be", 0.0408, 0.8421, 0.3072], ["O", 0.0692, 0.1763, 0.844], ["Be", 0.1788, 0.1398, 0.5786], ["Be", 0.4162, 0.5409, 0.7383], ["Be", 0.0199, 0.5824, 0.8352], ["Be", 0.0479, 0.3626, 0.4813], ["N", 0.0492, 0.731, 0.8153], ["Be", 0.5198, 0.8133, 0.3668], ["Be", 0.7042, 0.3667, 0.6483], ["O", 0.2205, 0.9041, 0.742], ["O", 0.4179, 0.6687, 0.8507], ["Be", 0.811, 0.1647, 0.503], ["Be", 0.4367, 0.4978, 0.3786], ["Be", 0.4957, 0.2382, 0.6606], ["O", 0.5726, 0.8077, 0.4274], ["O", 0.2739, 0.1871, 0.5249], ["Be", 0.0005, 0.2741, 0.7422], ["N", 0.7803, 0.5439, 0.3912], ["O", 0.9183, 0.2652, 0.795], ["Be", 0.0485, 0.0984, 0.6749], ["N", 0.8411, 0.99, 0.4033], ["O", 0.7208, 0.3871, 0.573], ["O", 0.8634, 0.4612, 0.6672], ["O", 0.0131, 0.9213, 0.352], ["Be", 0.1567, 0.3413, 0.3902], ["Be", 0.256, 0.1077, 0.8325], ["O", 0.9305, 0.9337, 0.7877], ["Be", 0.2152, 0.2754, 0.8665], ["N", 0.3286, 0.9383, 0.3531], ["N", 0.5777, 0.3998, 0.6493], ["Be", 0.8122, 0.7017, 0.5218], ["O", 0.1486, 0.5744, 0.8562], ["Be", 0.3585, 0.9739, 0.7052], ["Be", 0.3482, 0.1021, 0.5296], ["O", 0.4034, 0.3851, 0.3301], ["O", 0.6743, 0.6068, 0.5668], ["Be", 0.0218, 0.8615, 0.5906], ["N", 0.8587, 0.1509, 0.3103], ["N", 0.8775, 0.6095, 0.5014], ["Be", 0.5947, 0.2719, 0.5375], ["Be", 0.0145, 0.6411, 0.5338], ["O", 0.6949, 0.7722, 0.8512], ["Be", 0.1979, 0.0248, 0.7225], ["O", 0.0543, 0.9707, 0.6906], ["O", 0.0236, 0.1592, 0.7286], ["O", 0.9074, 0.3217, 0.5046], ["Be", 0.2982, 0.0127, 0.3038], ["Be", 0.2707, 0.7806, 0.3582], ["N", 0.1182, 0.6528, 0.6903], ["N", 0.3418, 0.9151, 0.6357], ["Be", 0.1733, 0.5431, 0.7006], ["O", 0.6205, 0.4023, 0.2779], ["Be", 0.7616, 0.4552, 0.5119], ["O", 0.5637, 0.6559, 0.7639], ["Be", 0.4956, 0.0137, 0.3602], ["Be", 0.9661, 0.9864, 0.5099], ["O", 0.7565, 0.5881, 0.8142], ["Be", 0.4975, 0.0538, 0.6165], ["Be", 0.3133, 0.5066, 0.4828], ["Be", 0.2226, 0.1066, 0.4684], ["Be", 0.8663, 0.5658, 0.3382], ["Be", 0.9035, 0.3921, 0.9087], ["O", 0.3927, 0.3947, 0.7261], ["O", 0.6174, 0.0228, 0.5962], ["O", 0.5093, 0.503, 0.8554], ["Be", 0.8694, 0.7136, 0.6677], ["Be", 0.7191, 0.1606, 0.625], ["O", 0.603, 0.8606, 0.6875], ["O", 0.3057, 0.0059, 0.4761], ["Be", 0.9773, 0.2389, 0.8474], ["N", 0.454, 0.6291, 0.5035], ["Be", 0.02, 0.4859, 0.3687], ["Be", 0.599, 0.6787, 0.5349], ["O", 0.4917, 0.0074, 0.741], ["Be", 0.725, 0.8758, 0.4412], ["N", 0.2714, 0.4803, 0.2606], ["Be", 0.9142, 0.3595, 0.6575], ["Be", 0.6285, 0.6036, 0.8145], ["O", 0.0604, 0.0343, 0.4585], ["O", 0.9565, 0.6893, 0.2999], ["Be", 0.1653, 0.659, 0.4535], ["Be", 0.0934, 0.7537, 0.7362], ["N", 0.0426, 0.39, 0.6951], ["Be", 0.6515, 0.691, 0.6186], ["Be", 0.4694, 0.311, 0.2991], ["N", 0.4507, 0.6487, 0.3409], ["Be", 0.32, 0.8078, 0.5703], ["N", 0.623, 0.197, 0.6629], ["Be", 0.4226, 0.5895, 0.2777], ["O", 0.1757, 0.4803, 0.5076], ["N", 0.6321, 0.8035, 0.579], ["Be", 1.0, 0.1742, 0.3214], ["O", 0.4762, 0.1411, 0.5651], ["N", 0.3413, 0.1319, 0.6833], ["Be", 0.8999, 0.5831, 0.4374], ["N", 0.3147, 0.6727, 0.6032], ["O", 0.9472, 0.8607, 0.8891], ["Be", 0.8548, 0.2864, 0.2991], ["Be", 0.6139, 0.8944, 0.6242], ["O", 0.9333, 0.7273, 0.7268], ["O", 0.5081, 0.5991, 0.6554], ["Be", 0.3588, 0.0494, 0.4073], ["Be", 0.917, 0.3741, 0.5639], ["O", 0.5744, 0.6358, 0.2576], ["O", 0.6066, 0.3433, 0.8643], ["Be", 0.0618, 0.8467, 0.8562], ["Be", 0.3034, 0.5865, 0.3868], ["Be", 0.8977, 0.6406, 0.7841], ["Be", 0.6933, 0.0918, 0.2962], ["O", 0.1664, 0.9152, 0.2662], ["Be", 0.5703, 0.0039, 0.5296], ["O", 0.9632, 0.7188, 0.6185], ["N", 0.6029, 0.9658, 0.3376], ["Be", 0.5631, 0.6659, 0.4521], ["Be", 0.7125, 0.6321, 0.3846], ["Be", 0.4935, 0.4581, 0.6748], ["O", 0.6634, 0.1213, 0.4905], ["Be", 0.6059, 0.705, 0.3179], ["O", 0.2633, 0.1254, 0.4013], ["Be", 0.1368, 0.4511, 0.8839], ["Be", 0.4751, 0.9432, 0.8115], ["O", 0.7008, 0.2258, 0.2777], ["Be", 0.8527, 0.8548, 0.8387], ["Be", 0.7647, 0.0332, 0.3588], ["Be", 0.9573, 0.107, 0.444], ["O", 0.3282, 0.8274, 0.8216], ["O", 0.7406, 0.7528, 0.3466], ["Be", 0.6469, 0.4727, 0.5931], ["Be", 0.9527, 0.874, 0.7344], ["N", 0.0771, 0.1787, 0.6142], ["O", 0.989, 0.3301, 0.8988], ["Be", 0.4793, 0.3578, 0.8638], ["Be", 0.05, 0.0967, 0.7841], ["O", 0.6831, 0.2498, 0.7795], ["Be", 0.6274, 0.7343, 0.7039], ["Be", 0.2732, 0.012, 0.632], ["Be", 0.1794, 0.5892, 0.5535], ["Be", 0.0297, 0.6096, 0.29], ["O", 0.3569, 0.1664, 0.2975], ["Be", 0.8669, 0.8884, 0.3654], ["Be", 0.2958, 0.691, 0.8426], ["Be", 0.5527, 0.7576, 0.816], ["Be", 0.7441, 0.477, 0.8547], ["Be", 0.215, 0.8594, 0.8097], ["Be", 0.7769, 0.8966, 0.5472], ["Be", 0.9988, 0.6039, 0.6348], ["Be", 0.3813, 0.6216, 0.6511], ["Be", 0.039, 0.2837, 0.6447], ["N", 0.4365, 0.8648, 0.5183], ["Be", 0.7347, 0.367, 0.2889], ["Be", 0.646, 0.4508, 0.4298], ["O", 0.5704, 0.5484, 0.4152], ["Be", 0.4545, 0.7368, 0.5527], ["O", 0.0184, 0.5284, 0.5791], ["Be", 0.604, 0.2225, 0.8351], ["O", 0.251, 0.4185, 0.8838], ["O", 0.1468, 0.4706, 0.3573], ["Be", 0.6126, 0.2015, 0.4503], ["O", 0.2153, 0.1309, 0.7718], ["Be", 0.9431, 0.1515, 0.5783], ["Be", 0.6058, 0.1579, 0.7288], ["Be", 0.394, 0.531, 0.8666], ["Be", 0.4342, 0.7692, 0.4633], ["Be", 0.8385, 0.3397, 0.7848], ["N", 0.6294, 0.3428, 0.476], ["N", 0.8817, 0.2465, 0.6108], ["Be", 0.1992, 0.5441, 0.2995], ["N", 0.1744, 0.7276, 0.5182], ["Be", 0.3232, 0.2388, 0.727], ["N", 0.5267, 0.069, 0.8607], ["O", 0.9233, 0.4952, 0.7759], ["O", 0.3198, 0.585, 0.7124], ["O", 0.7534, 0.7428, 0.6704], ["N", 0.8721, 0.059, 0.5203], ["O", 0.2062, 0.9673, 0.8534], ["O", 0.3068, 0.4564, 0.4186], ["Be", 0.1026, 0.031, 0.3944], ["Be", 0.3015, 0.8668, 0.4907], ["N", 0.3046, 0.7171, 0.4157], ["O", 0.5824, 0.8968, 0.7975], ["N", 0.1497, 0.2332, 0.3363], ["O", 0.164, 0.9925, 0.589], ["O", 0.9092, 0.8619, 0.55], ["Be", 0.26, 0.3579, 0.3007], ["Be", 0.9814, 0.5121, 0.7158], ["O", 0.1819, 0.6705, 0.3], ["O", 0.3304, 0.2409, 0.8661], ["O", 0.0445, 0.2647, 0.436], ["Be", 0.2582, 0.7498, 0.6519], ["N", 0.9079, 0.4507, 0.3115], ["O", 0.5224, 0.1315, 0.4006], ["O", 0.7218, 0.7578, 0.4814], ["H", 0.2433, 0.4567, 0.2202], ["H", 0.6218, 0.6809, 0.224], ["H", 0.1842, 0.8442, 0.2545], ["H", 0.6382, 0.4941, 0.2734], ["H", 0.5915, 0.0535, 0.8849], ["H", 0.6785, 0.748, 0.8903], ["H", 0.4467, 0.048, 0.8861], ["H", 0.9927, 0.9508, 0.9049]]}, "definitions": "The barrier for holes is the channel's valence edge less the insulator's, and that for electrons is the insulator's conduction edge less the channel's. By our own rule, the glass's valence edge passes over one filled level for every 20 anions, which in oxides usually puts it 0.2 to 0.7 eV under the highest, and with nitrogen can put it further. Its conduction edge passes over up to as many empty levels that are spread over fewer than ten atoms.", "run_times": ["r²SCAN and HSE06 on the channel in our DFT code, 2 runs (3 to 12 atoms): 24 to 45 s each on 16 vCPUs (AMD EPYC, Intel Xeon).", "melt, quench and vibrations of the glass with PET-MAD, 6 runs (161 atoms): 1,662 to 3,516 s each on 4 vCPUs (AMD EPYC, Intel Xeon).", "r²SCAN relaxation of the glass in our DFT code, 6 runs (161 atoms): 75 to 212 s each on 16 vCPUs (AMD EPYC).", "levels of the glass in our DFT code, once with HSE06 and twice with dielectric-dependent PBE0, 6 runs (161 atoms): 147 to 275 s each on 16 vCPUs (AMD EPYC).", "melt and quench of the film with PET-MAD, 16 runs (204 atoms): 2,471 to 4,709 s each on 4 vCPUs (AMD EPYC, Intel Xeon).", "relaxation of the sheet on the film with PET-MAD and D3, 16 runs (240 atoms): 630 to 1,949 s each on 4 vCPUs (AMD EPYC, Intel Xeon).", "r²SCAN+rVV10 relaxation of the stack in our DFT code, 16 runs (240 atoms): 73 to 220 s each on 16 vCPUs (AMD EPYC, Intel Xeon)."]}